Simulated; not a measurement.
{"material": "amorphous SiO₂/largely crystalline HfO₂ with an oxide layer of 75% Al and 25% Po", "family": "dipole layers between amorphous silica and largely crystalline hafnia", "design": {"dopant": "Po", "codopant": "Al", "share": 75}, "added_cations_1e14_per_cm2": {"Al": 5.44, "Po": 1.81}, "method": "Learned potentials made this structure. NEP89 quenched the two films, and PET-MAD relaxed them, and then, with every mass set to 25 u, melted the middle of the stack at 5000 K, held it at 3200 K for 4.5 ps, cooled it to 1400 K in 9 ps and then to 100 K, and relaxed it. r²SCAN at 500 eV (PAW, Γ point, dipole correction) then relaxed it for up to 12 steps, towards 0.12 eV/Å. Atoms tagged 0 stayed where the potentials put them, and those tagged 2 moved as one body. The undoped stacks' and crystalline oxides' values were calculated beforehand in the DFT code, with the same PAW files. A threshold shift is the vacuum step of a blank, which is the same stack with a layer of HfO₂, less this stack's.", "check_against_measurements": "This method missed its check: for six elements, differences between mean shifts were 0.32 V off, where 0.25 was allowed and predicting no change gives 0.44. That supports a large change's direction, and not its size. The other quantities are unchecked. Measured with Al alone, in other stacks: +40 mV for each 10¹⁴/cm² (Suarez-Segovia et al., IEEE Electron Device Letters), and +0.12 V for 0.56 nm of its oxide (Zheng et al., IEEE Transactions on Electron Devices, 2022). No measured shift was compared for Po.", "limits": "There is no silicon channel, gate metal or fixed charge, and the layer was put at the interface by hand. The potentials have no explicit long-range electrostatics. PET-MAD's energies favour large dipoles more than r²SCAN's do, so it probably exaggerates differences between layers. The slab's free faces can set its gap. The melt's height is fixed by an assumed volume for each oxide, which the added thickness mostly repeats.", "note": "This is one small glass. Its step scatters from glass to glass by 0.6 to 1.2 V, depending on the layer, so only the mean of many is a prediction. A state's shares are as the DFT code divides it among the atoms, and another division would give other shares.", "zero_of_the_shifts": "The blank only adds HfO₂ to HfO₂, which should shift nothing, yet its vacuum step lies 0.26 ± 0.05 V from that of the stack with no layer, for an unknown cause. So the zero of these shifts is unsure by about that much, and those from the blank were mostly more negative than the measured ones.", "threshold_shift_of_all_cells_V": {"mean": -0.368, "standard_error": 0.079, "cells": 126, "mean_from_the_stack_with_no_layer": -0.106}, "r2SCAN": {"vacuum_step_hafnia_less_silica_eV": -1.566, "slab_gap_eV": 3.221, "highest_filled_state_shares": {"O": 0.96, "Si": 0.0, "Hf": 0.04, "Al": 0.0, "Po": 0.0}, "lowest_empty_state_shares": {"O": 0.48, "Si": 0.0, "Hf": 0.04, "Al": 0.02, "Po": 0.45}, "threshold_shift_V": 0.046, "largest_force_left_eV_per_angstrom": 0.119, "dopants": {"Al": {"effective_coordination_number": 4.08, "oxygen_bond_angstrom": 1.788, "share_of_its_oxygens_on_Si": 0.24, "share_of_its_oxygens_on_Hf": 0.47}, "Po": {"effective_coordination_number": 3.34, "oxygen_bond_angstrom": 2.052, "share_of_its_oxygens_on_Si": 0.14, "share_of_its_oxygens_on_Hf": 0.57}}, "Si_O_Si_bridges": 45, "oxygens_on_one_Si": 6, "O_O_bonds": 0}, "structure_from_the_learned_potentials": {"cell_angstrom": [10.5, 10.5, 29.0], "elements": "O Si O Si O O O Si O O Si Si O O Si Si O Si O Si O O O O O O Si O O Si Si O Si O O O O O O O O O Si O Si Si Si Si O O O O O O O O Si Si O O O O Si Si O O Si O O O O Si O O Hf O Hf O O O O O O O Hf Hf O Hf O O O O O O O O O O O Hf O Hf O O O Hf Hf O Hf O Hf O O O O Hf O O O O O Hf Hf Hf O Hf O Hf O O O O O Hf Hf O Hf Hf Hf O Hf O Hf O O O Al O O O Al O O Po Al O O Al Al O O O Po Al O", "tags": "100110101110011100010110001110011100100000011001011110001000101100111110121121111111111222122111222222212111222122212121222111112221211222211122111111111111111111111", "positions_angstrom": [[5.215, 0.817, 12.041], [8.084, 5.656, 6.699], [2.458, 1.23, 7.895], [1.426, 0.986, 12.197], [4.268, 6.566, 10.092], [4.621, 7.228, 5.604], [2.464, 3.089, 9.926], [8.967, 0.831, 7.283], [5.396, 6.4, 12.447], [6.37, 8.096, 10.595], [2.772, 3.46, 11.455], [7.81, 8.662, 6.9], [7.625, 8.585, 8.534], [2.904, 6.871, 13.447], [1.898, 6.395, 12.285], [6.733, 9.324, 9.644], [8.011, 5.58, 8.327], [2.859, 3.557, 5.866], [8.404, 7.239, 6.372], [9.273, 6.024, 12.425], [5.014, 1.647, 7.342], [0.358, 6.218, 12.855], [2.322, 1.4, 15.495], [6.356, 9.006, 6.268], [0.539, 3.223, 8.064], [4.599, 8.04, 8.067], [5.569, 2.263, 11.355], [9.002, 4.077, 10.094], [8.543, 6.941, 13.498], [5.016, 5.669, 6.018], [3.93, 6.607, 8.494], [7.432, 0.047, 10.45], [1.243, 7.387, 9.37], [2.38, 4.96, 11.763], [9.648, 1.973, 6.335], [4.716, 5.544, 7.596], [1.092, 0.779, 10.606], [10.43, 6.488, 9.051], [6.643, 5.344, 5.934], [5.637, 10.237, 8.857], [2.336, 6.854, 8.251], [2.965, 3.714, 7.478], [6.07, 1.26, 8.489], [9.12, 1.832, 11.478], [5.07, 7.414, 11.255], [10.417, 3.417, 6.545], [4.815, 8.59, 6.538], [8.575, 0.273, 11.574], [9.85, 0.458, 8.578], [9.705, 9.738, 11.005], [4.394, 10.028, 14.301], [2.978, 2.293, 18.298], [1.706, 7.286, 10.931], [3.967, 4.629, 5.271], [7.546, 1.38, 7.842], [0.984, 8.976, 9.143], [4.225, 10.159, 12.697], [3.644, 0.997, 6.753], [3.87, 9.921, 6.323], [9.304, 4.615, 6.314], [4.336, 3.233, 11.753], [1.226, 3.705, 5.562], [9.086, 5.646, 9.551], [8.494, 3.332, 11.474], [8.76, 9.914, 6.496], [3.258, 1.998, 5.506], [0.172, 10.227, 9.774], [4.369, 8.739, 11.925], [5.748, 2.212, 9.746], [8.996, 4.409, 12.624], [8.799, 6.455, 10.946], [2.073, 2.758, 8.43], [3.008, 4.796, 17.79], [3.193, 8.993, 21.907], [8.489, 3.51, 18.345], [8.276, 7.534, 20.109], [1.44, 7.879, 22.193], [1.485, 7.64, 20.149], [1.61, 10.448, 19.518], [6.21, 6.803, 17.749], [4.042, 10.284, 17.496], [8.704, 7.17, 16.141], [5.005, 2.241, 19.952], [10.291, 10.346, 16.396], [3.409, 0.76, 19.548], [3.026, 6.372, 19.594], [6.607, 4.237, 18.654], [10.191, 10.466, 23.295], [8.44, 4.063, 23.721], [4.939, 4.063, 23.729], [5.158, 10.206, 19.737], [8.442, 1.257, 23.67], [1.443, 9.317, 23.719], [3.442, 7.386, 17.814], [4.961, 7.621, 20.018], [1.216, 5.248, 19.509], [10.19, 8.993, 21.906], [8.44, 9.315, 23.721], [4.94, 6.506, 23.672], [3.192, 5.213, 23.297], [10.188, 1.216, 21.711], [3.193, 10.462, 23.298], [1.438, 6.507, 23.664], [8.87, 10.354, 19.126], [1.437, 1.259, 23.668], [10.458, 0.96, 19.665], [10.139, 6.722, 19.616], [10.3, 2.258, 18.069], [6.691, 10.464, 23.298], [3.193, 3.743, 21.907], [8.439, 2.628, 22.195], [6.071, 1.297, 15.018], [6.687, 3.744, 21.908], [3.192, 1.216, 21.715], [4.941, 9.314, 23.725], [1.366, 3.586, 18.434], [6.685, 6.467, 21.716], [6.895, 9.558, 17.978], [6.688, 8.995, 21.905], [1.276, 2.57, 20.144], [10.19, 6.465, 21.711], [8.439, 7.879, 22.195], [6.689, 5.212, 23.299], [4.173, 0.889, 15.832], [4.664, 5.147, 19.795], [8.887, 9.214, 17.313], [7.224, 1.902, 17.754], [5.116, 8.674, 18.291], [1.444, 4.065, 23.721], [3.192, 6.466, 21.714], [4.944, 1.257, 23.674], [8.443, 2.318, 20.022], [8.442, 6.504, 23.665], [4.679, 3.562, 18.469], [6.697, 6.053, 19.632], [10.192, 3.741, 21.906], [4.941, 7.876, 22.196], [1.442, 2.627, 22.194], [10.192, 5.213, 23.294], [10.12, 7.935, 18.093], [6.98, 0.728, 19.392], [1.823, 2.546, 12.398], [4.94, 2.626, 22.198], [6.689, 1.218, 21.714], [8.717, 5.175, 19.44], [1.402, 6.351, 15.968], [7.744, 7.827, 14.724], [8.439, 1.849, 15.282], [10.153, 4.537, 17.252], [6.924, 3.036, 11.831], [6.769, 2.594, 16.052], [4.999, 2.748, 16.626], [0.309, 0.656, 13.37], [10.059, 5.697, 15.571], [4.6, 6.621, 13.971], [6.158, 7.135, 14.913], [7.856, 9.428, 15.404], [7.555, 0.468, 14.575], [3.005, 6.14, 16.618], [4.361, 5.74, 15.57], [7.958, 10.445, 12.991], [2.698, 0.07, 12.44], [0.221, 1.477, 15.291], [6.146, 5.866, 16.202], [7.176, 4.388, 16.103]]}, "structure_after_r2SCAN": {"cell_angstrom": [10.5, 10.5, 29.0], "elements": "O Si O Si O O O Si O O Si Si O O Si Si O Si O Si O O O O O O Si O O Si Si O Si O O O O O O O O O Si O Si Si Si Si O O O O O O O O Si Si O O O O Si Si O O Si O O O O Si O O Hf O Hf O O O O O O O Hf Hf O Hf O O O O O O O O O O O Hf O Hf O O O Hf Hf O Hf O Hf O O O O Hf O O O O O Hf Hf Hf O Hf O Hf O O O O O Hf Hf O Hf Hf Hf O Hf O Hf O O O Al O O O Al O O Po Al O O Al Al O O O Po Al O", "tags": "100110101110011100010110001110011100100000011001011110001000101100111110121121111111111222122111222222212111222122212121222111112221211222211122111111111111111111111", "positions_angstrom": [[5.222, 0.786, 12.029], [8.084, 5.656, 6.699], [2.458, 1.23, 7.895], [1.403, 0.966, 12.164], [4.271, 6.533, 10.078], [4.621, 7.228, 5.604], [2.456, 3.09, 9.93], [8.967, 0.831, 7.283], [5.377, 6.363, 12.404], [6.374, 8.081, 10.582], [2.748, 3.439, 11.467], [7.81, 8.662, 6.9], [7.625, 8.585, 8.534], [2.875, 6.89, 13.423], [1.874, 6.388, 12.267], [6.729, 9.32, 9.638], [8.011, 5.58, 8.327], [2.859, 3.557, 5.866], [8.404, 7.239, 6.372], [9.254, 6.001, 12.383], [5.014, 1.647, 7.342], [0.329, 6.211, 12.816], [2.244, 1.348, 15.476], [6.356, 9.006, 6.268], [0.539, 3.223, 8.064], [4.599, 8.04, 8.067], [5.554, 2.243, 11.354], [8.997, 4.057, 10.088], [8.497, 6.888, 13.454], [5.016, 5.669, 6.018], [3.93, 6.607, 8.494], [7.436, 0.041, 10.436], [1.242, 7.389, 9.358], [2.366, 4.939, 11.788], [9.648, 1.973, 6.335], [4.716, 5.544, 7.596], [1.057, 0.805, 10.575], [10.43, 6.488, 9.051], [6.643, 5.344, 5.934], [5.637, 10.237, 8.857], [2.336, 6.854, 8.251], [2.965, 3.714, 7.478], [6.07, 1.26, 8.489], [9.105, 1.809, 11.496], [5.072, 7.39, 11.221], [10.417, 3.417, 6.545], [4.815, 8.59, 6.538], [8.582, 0.241, 11.556], [9.85, 0.458, 8.578], [9.711, 9.714, 10.982], [4.299, 9.953, 14.235], [2.958, 2.139, 18.178], [1.711, 7.27, 10.912], [3.967, 4.629, 5.271], [7.546, 1.38, 7.842], [0.984, 8.976, 9.143], [4.201, 10.127, 12.629], [3.644, 0.997, 6.753], [3.87, 9.921, 6.323], [9.304, 4.615, 6.314], [4.308, 3.19, 11.775], [1.226, 3.705, 5.562], [9.091, 5.629, 9.537], [8.48, 3.308, 11.465], [8.76, 9.914, 6.496], [3.258, 1.998, 5.506], [0.168, 10.223, 9.758], [4.348, 8.714, 11.857], [5.737, 2.208, 9.749], [8.996, 4.384, 12.611], [8.769, 6.437, 10.916], [2.073, 2.758, 8.43], [2.969, 4.641, 17.647], [3.15, 8.778, 21.756], [8.445, 3.322, 18.215], [8.237, 7.351, 19.946], [1.398, 7.664, 22.041], [1.448, 7.441, 19.994], [1.566, 10.272, 19.354], [6.151, 6.642, 17.626], [4.013, 10.157, 17.366], [8.604, 7.033, 16.061], [4.991, 2.037, 19.8], [10.261, 10.155, 16.262], [3.364, 0.583, 19.408], [2.986, 6.195, 19.434], [6.57, 4.077, 18.51], [10.148, 10.251, 23.144], [8.397, 3.848, 23.57], [4.896, 3.848, 23.578], [5.086, 10.005, 19.623], [8.4, 1.042, 23.519], [1.4, 9.102, 23.568], [3.392, 7.226, 17.655], [4.912, 7.43, 19.871], [1.164, 5.059, 19.335], [10.147, 8.778, 21.755], [8.396, 9.1, 23.57], [4.897, 6.291, 23.52], [3.149, 4.998, 23.146], [10.145, 1.001, 21.56], [3.15, 10.247, 23.147], [1.395, 6.292, 23.513], [8.833, 10.18, 18.98], [1.394, 1.044, 23.517], [10.418, 0.78, 19.516], [10.104, 6.528, 19.466], [10.269, 2.059, 17.901], [6.648, 10.249, 23.146], [3.15, 3.528, 21.755], [8.396, 2.413, 22.044], [6.032, 1.16, 14.937], [6.644, 3.529, 21.757], [3.15, 1.001, 21.564], [4.898, 9.099, 23.574], [1.327, 3.4, 18.273], [6.642, 6.252, 21.564], [6.842, 9.376, 17.878], [6.645, 8.78, 21.754], [1.222, 2.39, 19.985], [10.147, 6.25, 21.56], [8.396, 7.664, 22.044], [6.646, 4.997, 23.148], [4.107, 0.811, 15.738], [4.614, 4.957, 19.67], [8.856, 9.027, 17.211], [7.146, 1.744, 17.618], [5.058, 8.508, 18.157], [1.4, 3.85, 23.57], [3.149, 6.252, 21.563], [4.901, 1.042, 23.522], [8.403, 2.121, 19.874], [8.399, 6.289, 23.514], [4.645, 3.404, 18.352], [6.662, 5.88, 19.486], [10.149, 3.526, 21.755], [4.898, 7.661, 22.045], [1.399, 2.412, 22.043], [10.149, 4.998, 23.143], [10.108, 7.716, 17.926], [6.907, 0.548, 19.252], [1.786, 2.528, 12.404], [4.897, 2.411, 22.047], [6.646, 1.003, 21.562], [8.679, 4.988, 19.288], [1.317, 6.151, 15.83], [7.665, 7.744, 14.663], [8.406, 1.77, 15.188], [10.081, 4.338, 17.088], [6.909, 3.021, 11.834], [6.706, 2.492, 15.923], [4.94, 2.661, 16.475], [0.308, 0.561, 13.324], [9.96, 5.575, 15.491], [4.555, 6.564, 13.905], [6.073, 7.079, 14.858], [7.799, 9.332, 15.349], [7.528, 0.372, 14.517], [2.934, 5.979, 16.464], [4.316, 5.591, 15.439], [7.975, 10.34, 12.959], [2.696, 0.066, 12.329], [0.158, 1.332, 15.245], [6.085, 5.734, 16.077], [7.123, 4.278, 15.944]]}, "run_times": ["melt and quench of 2 cells with the learned potential PET-MAD, 64 runs (165 atoms): 3,810 to 7,407 s each on 4 vCPUs (AMD EPYC).", "r²SCAN relaxation, 127 runs (165 atoms): 298 to 1,766 s each on 16 vCPUs (AMD EPYC, Intel Xeon).", "HSE06 single point, 4 runs (165 atoms): 636 to 881 s each on 16 vCPUs (AMD EPYC, Intel Xeon)."]}